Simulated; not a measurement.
{"formula": "B", "space_group": "P4_2/nnm", "property": "phonon spectrum", "method": {"name": "harmonic phonons by finite displacements in r²SCAN", "program": "Our DFT code for the forces and phonopy 4.13 for the interpolation, with our own scripts for the force constants and sums", "known_error": "In our tests of r²SCAN, 11 of 136 crystals with a measured structure had an imaginary mode, and in 7 crystals whose lowest mode was at 20i to 73i cm⁻¹, VASP's lay within 9 cm⁻¹ of it."}, "notes": ["The force constants are from frozen waves at 6 distinct wavevectors, on a superlattice that is at least 9 Å across.", "The electrons are smeared by 0.15 eV, which weakens any anomaly that comes from the Fermi surface.", "The zone's boundary is listed only where a wave doubles the cell.", "In a metal an imaginary mode can depend on the functional: in our test on a compound without moments, one of about 70i cm⁻¹ in r²SCAN was a real 75 in PBEsol.", "The k-points can move a metal's low modes far: in our tests a denser mesh raised one by half in one metal, and made a large imaginary one real in another.", "The dispersion's lines are in the reciprocal axes of the conventional cell, and run from Γ up to the wave that doubles the primitive cell. A point with * is interpolated, which is least sure for the lowest branches, and can make a real mode imaginary. On a superlattice under 10 Å across, a low mode with * can be off by half or more, as one was in our test of HfVGe. Only the lowest and the highest modes are listed, and … stands for the rest.", "A negative frequency is an imaginary one.", "The remaining notes are on the crystal's structure and ground state.", "A real form can lie above another if it is made at high pressure or temperature. DFT can also misrank two forms, as r²SCAN puts rutile above anatase, and hcp Co above bcc."], "caution": "Some of these results are doubtful; see the notes after them.", "structure": {"origin_choice": 2, "cell": {"a": 8.84, "c": 4.928}, "sites": [["B", "2a", 0.25, 0.75, 0.25], ["B", "8m", 0.0042, 0.9958, 0.1748], ["B", "8m", 0.1212, 0.8788, 0.3576], ["B", "16n", 0.0218, 0.6673, 0.8381], ["B", "16n", 0.0798, 0.1639, 0.6552]], "relaxed_in": "r²SCAN", "starting_structure": "a calculated one from the Alexandria database"}, "values": {"has_imaginary_modes": true, "most_imaginary_frequency_cm-1": -151, "most_imaginary_at": "A", "highest_frequency_cm-1": 1015, "optical_frequencies_at_gamma_cm-1": [106, 151, 213, 213, 244, 273, 276, 276, 308, 312, 312, 319, 346, 346, 359, 387, 403, 410, 436, 436, 451, 451, 460, 460, 462, 466, 466, 475, 479, 503, 504, 504, 506, 506, 506, 508, 512, 515, 533, 533, 534, 537, 542, 547, 547, 552, 552, 555, 560, 562, 566, 577, 580, 586, 586, 590, 590, 595, 595, 604, 605, 614, 616, 624, 624, 628, 629, 636, 636, 645, 650, 650, 660, 663, 665, 665, 670, 670, 676, 679, 681, 682, 682, 683, 685, 686, 692, 692, 698, 698, 703, 705, 705, 709, 720, 720, 721, 721, 726, 727, 728, 730, 732, 732, 744, 745, 745, 757, 764, 764, 766, 768, 770, 775, 778, 790, 792, 799, 801, 801, 819, 819, 841, 843, 843, 843, 843, 846, 847, 856, 856, 868, 884, 889, 915, 915, 926, 931, 955, 958, 958, 971, 973, 982, 982, 1015, 1015], "frequencies_at_zone_boundary_cm-1": {"A": [-151, 162, 162, 213, 223, 246, 254, 254, 265, 265, 274, 292, 328, 336, 344, 344, 376, 376, 376, 378, 378, 397, 409, 418, 420, 431, 451, 451, 471, 480, 484, 488, 488, 490, 501, 501, 510, 510, 513, 516, 523, 523, 531, 537, 537, 538, 539, 539, 542, 546, 546, 547, 553, 560, 569, 574, 574, 576, 588, 588, 589, 591, 591, 594, 595, 598, 598, 612, 616, 619, 625, 625, 629, 632, 640, 640, 640, 640, 640, 645, 655, 657, 664, 664, 674, 674, 676, 678, 678, 690, 693, 695, 696, 699, 699, 707, 715, 715, 716, 721, 722, 729, 734, 734, 738, 743, 743, 747, 747, 748, 749, 753, 760, 772, 774, 784, 784, 791, 799, 799, 799, 810, 810, 813, 824, 824, 827, 828, 840, 840, 854, 854, 857, 859, 865, 872, 883, 910, 910, 915, 918, 920, 939, 948, 948, 970, 984, 984, 993, 993], "R": [23, 23, 200, 200, 218, 218, 255, 255, 283, 283, 284, 284, 332, 332, 345, 345, 364, 364, 365, 365, 378, 378, 390, 390, 402, 402, 450, 450, 466, 466, 483, 483, 492, 492, 500, 500, 511, 511, 517, 517, 530, 530, 537, 537, 539, 539, 546, 546, 546, 546, 556, 556, 562, 562, 573, 573, 577, 577, 581, 581, 592, 592, 598, 598, 605, 605, 619, 619, 621, 621, 624, 624, 638, 638, 640, 640, 645, 645, 645, 645, 657, 657, 661, 661, 667, 667, 676, 676, 677, 677, 686, 686, 698, 698, 705, 705, 706, 706, 720, 720, 724, 724, 725, 725, 740, 740, 752, 752, 754, 754, 762, 762, 768, 768, 777, 777, 786, 786, 792, 792, 797, 797, 805, 805, 808, 808, 819, 819, 831, 831, 846, 846, 862, 862, 876, 876, 881, 881, 914, 914, 914, 914, 925, 925, 952, 952, 988, 988, 991, 991], "M": [24, 24, 174, 174, 185, 185, 190, 190, 214, 214, 328, 328, 351, 351, 357, 357, 360, 360, 375, 375, 390, 390, 401, 401, 418, 418, 428, 428, 484, 484, 501, 501, 504, 504, 508, 508, 514, 514, 514, 514, 518, 518, 523, 523, 542, 542, 561, 561, 566, 566, 571, 571, 572, 572, 585, 585, 590, 590, 593, 593, 601, 601, 608, 608, 608, 608, 612, 612, 623, 623, 624, 624, 634, 634, 637, 637, 652, 652, 654, 654, 658, 658, 661, 661, 674, 674, 680, 680, 704, 704, 708, 708, 709, 709, 711, 711, 731, 731, 731, 731, 738, 738, 740, 740, 750, 750, 753, 753, 756, 756, 762, 762, 763, 763, 765, 765, 778, 778, 780, 780, 796, 796, 805, 805, 807, 807, 820, 820, 834, 834, 860, 860, 863, 863, 873, 873, 900, 900, 902, 902, 910, 910, 917, 917, 965, 965, 981, 981, 1009, 1009], "X": [108, 108, 129, 129, 148, 148, 236, 236, 255, 255, 270, 270, 299, 299, 351, 351, 375, 375, 391, 391, 399, 399, 401, 401, 447, 447, 461, 461, 485, 485, 489, 489, 493, 493, 507, 507, 512, 512, 516, 516, 522, 522, 535, 535, 536, 536, 546, 546, 553, 553, 574, 574, 580, 580, 584, 584, 584, 584, 593, 593, 594, 594, 608, 608, 611, 611, 624, 624, 630, 630, 638, 638, 640, 640, 649, 649, 650, 650, 658, 658, 668, 668, 670, 670, 674, 674, 684, 684, 687, 687, 703, 703, 705, 705, 712, 712, 716, 716, 725, 725, 730, 730, 734, 734, 745, 745, 751, 751, 752, 752, 755, 755, 762, 762, 774, 774, 781, 781, 785, 785, 792, 792, 810, 810, 820, 820, 827, 827, 837, 837, 850, 850, 864, 864, 884, 884, 895, 895, 902, 902, 927, 927, 952, 952, 961, 961, 998, 998, 1002, 1002], "Z": [128, 128, 129, 129, 211, 211, 262, 262, 296, 296, 319, 319, 320, 320, 322, 322, 342, 342, 350, 350, 375, 375, 389, 389, 410, 410, 422, 422, 465, 465, 478, 478, 490, 490, 510, 510, 512, 512, 516, 516, 527, 527, 534, 534, 541, 541, 548, 548, 563, 563, 563, 563, 576, 576, 581, 581, 584, 584, 592, 592, 595, 595, 605, 605, 608, 608, 616, 616, 621, 621, 624, 624, 625, 625, 636, 636, 643, 643, 646, 646, 648, 648, 649, 649, 663, 663, 674, 674, 679, 679, 701, 701, 709, 709, 710, 710, 711, 711, 720, 720, 720, 720, 730, 730, 741, 741, 746, 746, 750, 750, 764, 764, 769, 769, 780, 780, 780, 780, 788, 788, 792, 792, 800, 800, 801, 801, 806, 806, 829, 829, 844, 844, 860, 860, 868, 868, 871, 871, 904, 904, 908, 908, 918, 918, 938, 938, 987, 987, 992, 992]}, "dispersion_cm-1": {"(ζ, 0, 0)": {"ζ = 0": [0, 0, 0, 106, 151, 213, 213, 244, 273, 276, 276, 308, 312, 312, 319, 346, 346, 359, 387, 403, 410, "…", 958, 958, 971, 973, 982, 982, 1015, 1015], "ζ = 1/6*": [-47, 40, 47, 138, 150, 201, 216, 242, 253, 274, 284, 305, 317, 321, 326, "…", 969, 984, 986, 1013, 1014], "ζ = 1/4*": [-23, 60, 68, 127, 179, 188, 221, 233, 242, 269, 288, 297, 316, 320, 342, "…", 965, 986, 990, 1010, 1012], "ζ = 1/2": [108, 108, 129, 129, 148, 148, 236, 236, 255, 255, 270, 270, 299, 299, 351, 351, 375, 375, 391, 391, 399, 399, 401, 401, 447, 447, 461, 461, 485, 485, "…", 927, 927, 952, 952, 961, 961, 998, 998, 1002, 1002]}, "(ζ, ζ, 0)": {"ζ = 0": [0, 0, 0, 106, 151, 213, 213, 244, 273, 276, 276, 308, 312, 312, 319, 346, 346, 359, 387, 403, 410, "…", 958, 958, 971, 973, 982, 982, 1015, 1015], "ζ = 5/24*": [-87, 72, 110, 132, 181, 197, 206, 233, 238, 267, 295, 302, 327, 328, 340, "…", 967, 982, 995, 1006, 1013], "ζ = 1/4*": [-85, 87, 95, 151, 192, 194, 204, 227, 229, 260, 300, 302, 328, 331, 342, "…", 966, 982, 998, 1002, 1012], "ζ = 1/2": [24, 24, 174, 174, 185, 185, 190, 190, 214, 214, 328, 328, 351, 351, 357, 357, 360, 360, 375, 375, 390, 390, 401, 401, 418, 418, 428, 428, 484, 484, "…", 910, 910, 917, 917, 965, 965, 981, 981, 1009, 1009]}, "(0, 0, ζ)": {"ζ = 0": [0, 0, 0, 106, 151, 213, 213, 244, 273, 276, 276, 308, 312, 312, 319, 346, 346, 359, 387, 403, 410, "…", 958, 958, 971, 973, 982, 982, 1015, 1015], "ζ = 1/4*": [83, 83, 83, 211, 228, 233, 248, 256, 256, 262, 262, 299, 302, 302, 312, 326, 326, 350, 370, 372, "…", 938, 942, 957, 983, 983, 1004, 1004], "ζ = 1/2": [128, 128, 129, 129, 211, 211, 262, 262, 296, 296, 319, 319, 320, 320, 322, 322, 342, 342, 350, 350, 375, 375, 389, 389, 410, 410, 422, 422, 465, 465, "…", 908, 908, 918, 918, 938, 938, 987, 987, 992, 992]}}, "density_of_states": {"bin_width_cm-1": 100, "percent_of_modes": [0, 2, 5, 7, 7, 19, 20, 19, 11, 8, 1], "percent_imaginary": 0.5}, "mean_frequency_cm-1": null, "zero_point_energy_meV_per_atom": null, "vibrational_entropy_J_per_K_mol_atoms": null, "isochoric_heat_capacity_J_per_K_mol_atoms": null}, "measured": ["Measured on B (R-3m): highest zone-centre phonon 1185 cm⁻¹ (single crystal, Raman)."], "ground_state": {"method": "r²SCAN", "program": "our DFT code", "energy_above_hull_meV_per_atom": 97, "magnetic_order": "none"}, "notes_on_the_results": {"notes": ["The imaginary modes weren't calculated again with more k-points, although too few can make one where the bands are steep.", "There are imaginary modes at 1 of the 6 wavevectors that were calculated. The lowest calculated mode is 151i cm⁻¹ at A. It moves the atoms mostly perpendicular to c. So the crystal, as calculated, would distort at 0 K, unless zero-point motion prevents it. Heat can make such a structure stable, which harmonic phonons can't show.", "The sums over the modes don't count as values, since they need every mode to be real. With every imaginary mode, which is 0.5% of all, taken as a real one of the same size, the sums over the zone give a mean frequency of 625 cm⁻¹, a zero-point energy of 116.2 meV per atom, and at 298 K an entropy of 7.2 and a heat capacity of 12.6 J/(K·mol of atoms). The lowest gap in the spectrum runs from 973 to 980 cm⁻¹.", "The remaining notes are on the crystal's structure and ground state.", "Another structure of this formula, a measured one (COD 9017847) in space group R-3m, lies 97 meV per atom below the crystal.", "The ground state's Fermi level lies about 1.0 eV below a gap of about 0.6 eV, with 6 holes between them for every 50 atoms."]}, "run_times": {"this_property": ["Our DFT code, r²SCAN single point, 94 runs: from 12 s (50 atoms, 128 k-points) to 1.9 min (100 atoms, 64 k-points) on 16 vCPUs, summing to 88 min.", "phonopy, phonon spectrum and thermal properties from given force constants (50 atoms): 4 s on 4 vCPUs (Intel Xeon).", "phonopy, phonon density of states from given force constants (50 atoms): 2 s on 4 vCPUs (Intel Xeon).", "phonopy, phonon dispersion from given force constants (50 atoms): 2 s on 4 vCPUs (Intel Xeon).", "Together these used 24 vCPU-hours."]}}